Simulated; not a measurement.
{"film": "Mo5Si3", "face": "Mo₅Si₃(110)", "precursor": "MoBr4", "co_reactants": ["SiH3N(CH3)2"], "about": "A calculated cycle of thermal atomic layer deposition (ALD), in growth on one face of the film itself, so it says nothing of nucleation on another material. Its values are calculated, and use a measurement only where they say so. The precursor and the process may never have been tried, and volatility wasn't calculated. * marks an adsorbed species, (g) a gas and (s) a solid. Formulas show which atoms are joined, and no multiple bonds.", "caveat": "In rev-vdW-DF2's tests of this slab with Cl, CO and an adatom, a finer k-mesh than the energies' moved an energy of adsorption by up to 0.01 eV (0.7%), a wider cell (where the site was the same) by 0.010 eV (0.5%), and more held layers by 0.11 eV (5.8%), where the percentages are of those energies' mean size.", "series": ["Thermal ALD on Mo₅Si₃(110) with SiH3N(CH3)2, in which the metal's precursor changes", "Thermal ALD on Mo₅Si₃(110) from MoBr4, in which the co-reactant changes", "Thermal ALD from MoBr4 and SiH3N(CH3)2, in which the film or its face changes"], "conditions": "MoBr4 at 10 Pa for 2 s, then SiH3N(CH3)2 at 100 Pa for 10 s, each followed by 5 s in vacuum.", "method": {"slab": "The slab was cut from the crystal at rev-vdW-DF2's lattice (a = 9.661, c = 4.905 Å), and is 6.8 Å thick, with its lowest 39% of atoms held and Si outermost. In rev-vdW-DF2 it had the lowest surface energy of 18 endings of 3 low-index faces that aren't polar, each in its smallest cell, at chemical potentials midway between those of the film's equilibria with its two neighbouring solids.", "dft": "Plane-wave PAW DFT in our DFT code. Each adsorbed fragment and each step was calculated alone on a slab about 11 to 14 Å wide. Learned potentials proposed poses and paths, and rev-vdW-DF2 gave the structures and the adsorbates' harmonic vibrations. r²SCAN+rVV10, optB88-vdW and RPBE are single points on those. optB88-vdW is close kin to rev-vdW-DF2, so their agreement shows little. RPBE has no dispersion, and can leave a molecule unbound on those structures, which acts as a false barrier to its landing, so its kinetics means little for bulky precursors.", "network": "The steps were listed by rule: the loss of each ligand, the scissions of small fragments, chosen transfers of H and of ligands, and the ways to volatile products. A step outside that list may be faster. A metal complex or silane that any of our cycles doses is taken only in the pose in which it lands, even where a step makes it on the face. Some have a form that is lower by 0.2 to about 2 eV, so such a step can be far too slow. A larger ligand breaks down only by the one or two routes that a rough search with the learned potential PET-MAD found easiest, and takes H in one order. That choice matters: for one Ru precursor, adding other cycles' carbon fragments cut the growth 7 to 600 times, and the precursor's own deposition thousands of times.", "rates": "Harmonic transition-state theory, on the adsorbates' own modes less a saddle's lowest, with those under 50 cm⁻¹ raised to that, and ideal gases with their full entropy. There's no tunnelling, and equivalent paths count once. Diffusion and a molecule's landing in its adsorbed state are assumed to have no barrier. An atom joins or leaves a solid, with no barrier, as a bare adatom. On a flat face a lone one usually lies well above the solid, so the last ligand may leave more easily at a real step or island. A metal atom can also do so with one of the face's O, as at a kink, and in a further run with one halogen. Either can give etching, which may or may not be real. Where DFT's layers of a compound film's own elements, or of Al or Zn, gather into islands, atoms also pass straight between those and the solids, which can speed etching as well as growth, though a step's values are a lone adatom's. Other atoms first have to leave theirs.", "simulation": "Our own mean-field rate equations, with 15 sites a nm² and nothing fitted to measurements, ran from the clean face for up to 100 cycles. Residues can go on building up for thousands, so even a growth that isn't marked as still changing may later fall, or stop. By-products never return, one with a metal, Si or B but no C or H leaves no faster than its vapour pressure in that functional allows (where it isn't also a reactant, and the calculated solids and 100 Pa of O2 can make it up; RPBE's is often many powers of ten above the others', and can give false etching), and the face keeps its structure. In a cycle, residues stay on top and block the face, and a solid that their chemical potentials favour is only noted. The precursor was also run by itself, on the steps that all its cycles on this face share, and once more with its metal's carbides, nitrides, oxides and phosphides free to grow and one atomic layer of the film within reach. Any carbon of its own can also become graphite, with no barrier, in a third such run, and in no other. In those three its own O, and its N except on a nitride, are crowded as its other fragments are. No other solid has a surface of its own, so the model can miss the growth of an oxide that ends a real window. The cycles ended sooner only where they repeated exactly, or were very slow to integrate. Any others are marked as still changing if their deposit varied by over 5% plus 0.005 atoms a nm² in the last 30, unless they swing. A swing's mean can depend on the time steps. The metal and each calculated compound of the film's two elements can grow, with no barrier to nucleation or to mixing, though a bare metal atom reaches a compound only through its pure solid, and one atomic layer of the earlier film can react in each cycle, or in the whole of a reactant's run by itself. Many windows rest on that depth. Si or B that nothing takes up stays adsorbed, so its dose limits itself by assumption. Bare foreign adatoms that are under 1e-20 a site name no solid, unless the face also holds islands of them, or bare carbon chains.", "crowding": "A fragment's binding weakens as in DFT's layers of it, or of one with the same two or more atoms other than H, and steeply beyond the densest, which a small cell can make too sharp for a large ligand. Any other, and NH3, is raised by the layer's spreading pressure times its van der Waals footprint, and if it's volatile by at most its binding. Any attraction in DFT's layers is left out, unless single atoms gather into islands. A gas with a calculated vapour pressure counts as volatile above 1e-4 Pa, a sharp switch that can itself start or stop the growth. Only this cycle's own layers lend their curves, so another cycle on this face may crowd the same fragment differently. A molecule that may lie on top of the layer takes almost no room, so one that evaporates slowly can pile up past a layer. A metal complex's saddle is raised as its reactants are, and any other by the mean of its two sides. There are no hydrogen bonds between unlike species, so NH3 and H2O are hindered too much. In 5678 of our rev-vdW-DF2 calculations of a fragment or a saddle in a layer of another, made after this rule was chosen, the mean rise was 0.52 eV, and 0.80 eV by this rule, whose mean error was 0.50 eV (77% of the rises' mean size). 40% of those layers were of O, CO, Cl or F, and 75% on pure metals. A full layer can jam, since a step's products need their whole size in it, which can give a false lack of growth. Growth can be very sensitive to those sizes: making one residue 7% smaller cut one cycle's a hundredfold, and giving fragments that differ only in H their own sizes, in place of one, moved some onsets by over 200 K, in several functionals alike. The model also assumes that H crowds only H, that bare metal atoms crowd only each other, that a co-reactant's own O, N, halogen, Si, B, Al or Zn species crowd only each other (but for O beside a halide or oxide precursor), and that all the rest crowd each other. In DFT's layers those groups do crowd each other. The assumption stands in for a real layer's defects and for reactions on top of it, so the groups' amounts can add up to more than a real face holds. One further run has a single group. Where a layer was calculated in two cells, and its lone fragment binds more strongly in the wider one than in the narrower, that gain is left out, as is any smaller repulsion."}, "checks_against_measurements": ["This model missed our pass mark against published processes (70% of each outcome right, and temperatures within 50 K, better than guessing their median and 75% in order). So did an earlier version, whose cases guided its changes. It ran at its own doses, on flat faces, and is fitted to no case, but wasn't built blind to any. Growth counted, self-limited or not, at any temperature that the paper tried, unless one foreign solid stayed favoured. The figures are rev-vdW-DF2's. Its new cases are too few for a pass. Of 6 processes that grew the metal, it grew it in 3, but all of those are just old cases with one more dose. In 6 that grew an oxide or a nitride, it grew no metal, but nothing else either. For 7 precursors, its temperatures of decomposition were a mean 219 K from the published ones (42% of the absolute temperature; +162 K with its sign), or 120 K (23%; +40 K) if their carbon can become graphite, against 85 K for guessing their median. Many of the published ones are only upper bounds, and one is disputed. On the old cases, which are no test of the changes, it grew the metal in 19 of the 24 that did (RPBE in 4, and rev-vdW-DF2 in 2 if every adsorbate crowds every other), and wrongly in 3 of the 11 that didn't. It was off by 78 K (16%; +58 K) in 18 lowest reported temperatures of growth, against 47 K for guessing, and by 267 K (50%; +255 K) in 8 of decomposition, or 126 K (24%; +37 K) with graphite, against 86 K. Temperatures outside 50 to 650 °C count as those ends, and without graphite 9 of the 15 precursors didn't decompose below 650 °C. Most of the processes that grew the metal burn the ligands of Ru, Rh or Ir, and none confirms the model's growth from a chloride, or of a silicide or an aluminide.", "The model also missed our pass mark on published processes for Co, Cu, Ni, Pt, W and four nitrides, with no silicide or aluminide among them. They were listed beforehand, but the model was then changed after runs on closely related cycles, and a few weren't calculated. In rev-vdW-DF2 it grew the metal in 13 of 15 that did (7 if every adsorbate crowds every other, and 4 in RPBE), though two of those were only a Cu precursor's own decomposition. The count stayed at 13 until more of nitrogen's steps were added, which made it 14, but that came after these results had been seen, so the gain is no test. It grew the metal in just 2 of 12 more that had been set aside as poorer tests. It grew a conducting nitride in 2 of 10 that did, and only from 450 °C. Of 28 that gave an oxide, another nitride or nothing, it wrongly grew the conductor in 11 (4 with that crowding), and nothing in 14. With O₂ or O₃ as the only co-reactant, all 12 processes of Co, Cu, Ni and W really gave oxides, but it gave the metal in 7. It was off by a mean 122 K (23% of the absolute temperature; +89 K with its sign) in 11 lowest reported temperatures of growth, most of all on the nitrides, against 79 K for guessing their median. In 11 temperatures of decomposition, many only bounds and none on Cu or Ni, it was off by 264 K (51%; +264 K), or 135 K (26%; +84 K) with graphite, against 66 K. Those figures count as 650 °C the 2 that didn't grow below that, and the 7 that didn't decompose (1 with graphite).", "Against the tabulated enthalpies of 26 whole reactions of 12 precursors (halides, carbonyls and RuO₄), for each molecule of precursor, the mean absolute error was 1.57 eV (47% of the mean size) in rev-vdW-DF2, 1.59 (47%) in r²SCAN+rVV10, 1.94 (57%) in optB88-vdW and 1.76 (52%) in RPBE. Every one was too far uphill in every method, so the methods' spread doesn't show this error. VASP repeated three of them in all but RPBE, and was a further 0.05 to 0.36 eV uphill (2% to 13% of the error). In rev-vdW-DF2, 93 differences between them of over 0.3 eV (5.1 on average) were 15% off, and 95% had the right sign. So rev-vdW-DF2 missed our pass mark (0.5 eV and 15%). For 3 that burn two precursors' ligands, the mean absolute error was 5.53 eV (8.9% of the mean size) in rev-vdW-DF2, 4.46 (7.1%) in r²SCAN+rVV10, 5.67 (9.1%) in optB88-vdW and 4.88 (7.8%) in RPBE. So rev-vdW-DF2 missed our pass mark (the same).", "Against 15 barriers of small molecules on Ru, Rh, Ir and NiAl, derived from measurements (three are those of functionals that match molecular beams, one of them RPBE), the mean absolute error was 0.41 eV (46% of the mean size) in rev-vdW-DF2, 0.50 (55%) in r²SCAN+rVV10, 0.35 (39%) in optB88-vdW and 0.16 (18%) in RPBE. On average rev-vdW-DF2 put the 7 from the gas 0.56 eV (77%) too low, the 5 splittings on the surface 0.29 eV (31%) too low and the 3 recombinations 0.28 eV (22%) too high. In rev-vdW-DF2, 29 differences between them of over 0.2 eV (0.87 on average) were 58% off, and 86% had the right sign. So rev-vdW-DF2 missed our pass mark (0.2 eV and 25%, with differences under 50% off and 85% right in sign). RPBE met it. Trends between faces are barely tested. No measured case had a halogen, a precursor or a large ligand, or was on Mo or a silicide.", "Against 9 binding energies of H, O and small molecules on Ru, Rh and Ir, derived from measurements, the mean absolute error was 0.33 eV (29% of the mean size) in rev-vdW-DF2, 0.49 (43%) in r²SCAN+rVV10, 0.33 (29%) in optB88-vdW and 0.29 (25%) in RPBE. In rev-vdW-DF2, all of them were too strong. RPBE's error is mostly that of NH₃ and two alkanes, which it binds too weakly or not at all. In rev-vdW-DF2, 7 differences between them of over 0.2 eV (0.61 on average) were 25% off, and 100% had the right sign. So rev-vdW-DF2 missed our pass mark (0.2 eV and 25%, with differences under 50% off and 85% right in sign). Trends between faces are barely tested. No measured case had a halogen, a precursor or a large ligand, or was on Mo or a compound."], "this_network": {"fragments": 71, "steps": {"with a saddle": 103, "with no saddle on their lowest proposed path": 5, "with an estimated top": 5, "dropped, since a fragment of theirs falls apart by itself": 1}, "layers": 16}, "how_steps_are_given": "Each functional's list is the reaction energy and the barrier (electronic, in eV), and log10 of the rate constant per second at 200, 300 and 400 °C. All are for the bare face, and count from reactants that lie apart, so crowding changes them. A rate is the constant times each reactant's coverage, and a landing's is for one site at its dose's pressure. The bonds and the prefactor are rev-vdW-DF2's, and the prefactor goes with the electronic barrier at 300 °C. The lists of fastest steps rank only scissions, chosen transfers and desorption, and not additions or most other reverse steps, which may be faster.", "cycle": {"simulation": "rev-vdW-DF2's at 400 °C", "outcome": "self-limited growth, off the film's composition", "its last cycle's balance for each Mo atom, to two figures, without traces but with side reactions, which an endless supply of gas can make huge": "9.4 MoBr4(g) + 8.2 SiH3N(CH3)2(g) → MoSi2(s) + 8.4 MoBr3(g) + 7.7 CH3NCH2(g) + 6.2 SiBr2(g) + 0.24 C2H2(g) + 0.47 HCN(g) + 17 H2(g)", "doubt": "For its gases to leave at 400 °C, the model's crowding has to weaken their binding: MoBr3's by at least 2.6 eV. On a real face they may stay, or react in another way.", "route": "One closed route along that cycle's net flows, for one unit of MoSi2. Others run beside it, so its net reaction needn't be the balance.", "net": {"reaction": "MoBr4(g) + 4 SiH3N(CH3)2(g) → MoSi2(s) + 4 CH3NCH2(g) + 2 SiBr2(g) + 8 H2(g)", "electronic energy, and free energy at 200, 300 and 400 °C with each gas at 1 bar, in eV": {"rev-vdW-DF2": [4.51, -1.82, -2.92, -4.04], "r²SCAN+rVV10": [6.04, -0.28, -1.39, -2.51], "optB88-vdW": [5.14, -1.19, -2.3, -3.41], "RPBE": [4.13, -2.2, -3.3, -4.42]}, "agreement": "The functionals agree on the sign at 300 °C, where they differ by up to 1.91 eV, or 77% of its mean size.", "by_other_methods": {"about": "Enthalpy at 298 K, partly from measurement. The gases and the solid's free atoms are in each method, in Gaussians, with rev-vdW-DF2's vibrations. The atoms condense by their elements' measured enthalpies of sublimation (CRC Handbook, 2000), and a compound forms from its elements in rev-vdW-DF2. It has no spin–orbit coupling, whose lowering of a heavy atom would put deposition further downhill. No rate or simulation uses it. Against the tabulated enthalpies of 12 reductions of gaseous halides and oxides by H₂, the mean absolute error was 0.46 eV (20% of the mean size) in ωB97M-V, 0.55 (23%) in ωB97M(2) and 0.35 (15%) in CCSD(T). So ωB97M-V missed our pass mark (0.5 eV and 15%). On the 26 reactions by which the slabs' methods were checked, the mean absolute error was 0.72 eV (21% of the mean size) in ωB97M-V, 0.85 (25%) in ωB97M(2) and 0.32 (9.4%) in CCSD(T). On the 3 that burn ligands, the mean absolute error was 1.68 eV (2.7% of the mean size) in ωB97M-V, 1.68 (2.7%) in ωB97M(2) and 0.32 (2.1%) in CCSD(T) (on the 1 that gave a value). No scored case had Rh or Ir.", "enthalpy_at_25_°C_eV": {"CCSD(T)": 3.29, "ωB97M-V": 3.48, "ωB97M(2)": 3.93}}}, "doses": [{"dose": "MoBr4", "sum": "MoBr4(g) + 4 Si* → MoSi2(s) + 2 SiBr2(g)", "steps": [{"step": "MoBr4(g) → MoBr4*", "rev-vdW-DF2": [-3.17, 0.0, 3.6, 3.6, 3.5], "r²SCAN+rVV10": [-3.04, 0.0, 3.6, 3.6, 3.5], "optB88-vdW": [-3.13, 0.0, 3.6, 3.6, 3.5], "RPBE": [-1.44, 0.0, 3.6, 3.6, 3.5]}, {"step": "MoBr4* → MoBr3* + Br*, with no saddle by assumption", "note": "Many starts of MoBr4* fell apart as they relaxed on the learned potential PET-MAD, so the simulation lets it split and rejoin with no saddle, beside any path that has one. DFT didn't test that.", "reaction_energy_eV": {"rev-vdW-DF2": -2.21, "r²SCAN+rVV10": -2.31, "optB88-vdW": -2.1, "RPBE": -1.96}}, {"step": "MoBr3* → MoBr2* + Br*", "rev-vdW-DF2": [-0.35, 0.46, 7.3, 8.1, 8.7], "r²SCAN+rVV10": [-0.41, 0.45, 7.4, 8.2, 8.8], "optB88-vdW": [-0.33, 0.49, 7.0, 7.9, 8.6], "RPBE": [-0.2, 0.5, 6.9, 7.8, 8.5], "bonds_at_the_saddle": "Mo–Br 4.01 Å", "log10_prefactor": 12.2}, {"step": "MoBr2* → MoBr* + Br*", "rev-vdW-DF2": [0.49, 1.37, -1.7, 0.8, 2.6], "r²SCAN+rVV10": [0.52, 1.46, -2.7, 0.0, 1.9], "optB88-vdW": [0.46, 1.36, -1.6, 0.9, 2.7], "RPBE": [0.39, 1.13, 0.9, 3.0, 4.5], "bonds_at_the_saddle": "Mo–Br 3.88 Å", "log10_prefactor": 12.9}, {"step": "MoBr* → Mo* + Br*", "rev-vdW-DF2": [0.52, 1.34, -1.3, 1.1, 2.9], "r²SCAN+rVV10": [0.58, 1.43, -2.3, 0.3, 2.2], "optB88-vdW": [0.5, 1.32, -1.1, 1.3, 3.1], "RPBE": [0.45, 1.15, 0.7, 2.8, 4.3], "bonds_at_the_saddle": "Mo–Br 3.49 Å", "log10_prefactor": 12.9}, {"step": "Br* + Si* → SiBr*", "times": "2", "rev-vdW-DF2": [0.26, 1.01, 2.1, 3.9, 5.3], "r²SCAN+rVV10": [0.26, 1.18, 0.2, 2.4, 4.0], "optB88-vdW": [0.2, 0.95, 2.7, 4.5, 5.7], "RPBE": [0.1, 1.1, 1.1, 3.1, 4.6], "bonds_at_the_saddle": "Si–Br 2.64 Å", "log10_prefactor": 12.8}, {"step": "SiBr* + Br* → SiBr2*", "times": "2", "rev-vdW-DF2": [0.48, 1.05, 1.7, 3.6, 5.0], "r²SCAN+rVV10": [0.52, 1.16, 0.5, 2.6, 4.1], "optB88-vdW": [0.44, 1.04, 1.8, 3.7, 5.1], "RPBE": [0.39, 1.02, 2.0, 3.9, 5.2], "bonds_at_the_saddle": "Br–Si 2.74 Å", "log10_prefactor": 12.9}, {"step": "SiBr2* → SiBr2(g)", "times": "2", "rev-vdW-DF2": [2.64, 2.64, -10.1, -5.4, -2.1], "r²SCAN+rVV10": [2.96, 2.96, -13.5, -8.2, -4.5], "optB88-vdW": [2.63, 2.63, -10.0, -5.3, -2.0], "RPBE": [1.8, 1.8, -1.2, 2.0, 4.2], "log10_prefactor": 17.8}, {"step": "Mo* → Mo(s)", "reaction_energy_eV": {"rev-vdW-DF2": -1.62, "r²SCAN+rVV10": -1.6, "optB88-vdW": -1.6, "RPBE": -1.41}}, {"step": "1/2 Mo(s) + Si* → 1/2 MoSi2(s)", "times": "2", "reaction_energy_eV": {"rev-vdW-DF2": -0.9, "r²SCAN+rVV10": -0.98, "optB88-vdW": -0.83, "RPBE": -0.88}}]}, {"dose": "SiH3N(CH3)2", "sum": "4 SiH3N(CH3)2(g) → 4 CH3NCH2(g) + 8 H2(g) + 4 Si*", "steps": [{"step": "SiH3N(CH3)2(g) → SiH3N(CH3)2*", "times": "4", "rev-vdW-DF2": [-1.5, 0.0, 5.0, 4.9, 4.9], "r²SCAN+rVV10": [-1.64, 0.0, 5.0, 4.9, 4.9], "optB88-vdW": [-1.41, 0.0, 5.0, 4.9, 4.9], "RPBE": [-0.54, 0.0, 5.0, 4.9, 4.4]}, {"step": "SiH3N(CH3)2* → SiH2N(CH3)2* + H*", "times": "4", "note": "Its lowest proposed path had no saddle. Any further barrier is the height of a pose on that path over the lowest one.", "rev-vdW-DF2": [-0.7, 0.0, 13.0, 13.1, 13.1], "r²SCAN+rVV10": [-0.7, 0.0, 13.0, 13.0, 13.1], "optB88-vdW": [-0.73, 0.0, 13.0, 13.1, 13.1], "RPBE": [-0.73, 0.0, 13.0, 13.1, 13.1], "log10_prefactor": 13.1}, {"step": "SiH2N(CH3)2* → SiHN(CH3)2* + H*", "times": "4", "rev-vdW-DF2": [-0.18, 0.71, 6.0, 7.3, 8.2], "r²SCAN+rVV10": [-0.24, 0.68, 6.4, 7.5, 8.4], "optB88-vdW": [-0.11, 0.74, 5.7, 7.0, 7.9], "RPBE": [-0.15, 0.7, 6.2, 7.4, 8.3], "bonds_at_the_saddle": "Si–H 1.87 Å", "log10_prefactor": 13.5}, {"step": "SiHN(CH3)2* → SiN(CH3)2* + H*", "times": "4", "rev-vdW-DF2": [-0.37, 0.49, 8.3, 9.2, 9.8], "r²SCAN+rVV10": [-0.38, 0.51, 8.0, 8.9, 9.6], "optB88-vdW": [-0.38, 0.47, 8.5, 9.3, 9.9], "RPBE": [-0.4, 0.48, 8.4, 9.2, 9.8], "bonds_at_the_saddle": "Si–H 2.96 Å", "log10_prefactor": 13.4}, {"step": "SiN(CH3)2* → N(CH3)2* + Si*", "times": "4", "rev-vdW-DF2": [0.06, 1.08, 0.4, 2.3, 3.7], "r²SCAN+rVV10": [0.1, 1.19, -0.8, 1.4, 2.9], "optB88-vdW": [0.12, 1.08, 0.4, 2.3, 3.7], "RPBE": [0.41, 1.5, -4.1, -1.3, 0.6], "bonds_at_the_saddle": "N–Si 2.24 Å", "log10_prefactor": 11.9}, {"step": "N(CH3)2* → CH3NCH2* + H*", "times": "4", "rev-vdW-DF2": [-0.28, 1.46, -1.0, 1.5, 3.2], "r²SCAN+rVV10": [-0.34, 1.46, -1.1, 1.4, 3.2], "optB88-vdW": [-0.23, 1.58, -2.3, 0.4, 2.3], "RPBE": [-0.11, 1.4, -0.4, 2.0, 3.7], "bonds_at_the_saddle": "C–H 1.42 Å", "log10_prefactor": 14.3}, {"step": "CH3NCH2* → CH3NCH2(g)", "times": "4", "rev-vdW-DF2": [2.3, 2.3, -5.1, -1.0, 1.9], "r²SCAN+rVV10": [2.45, 2.45, -6.7, -2.4, 0.7], "optB88-vdW": [2.28, 2.28, -4.9, -0.9, 2.0], "RPBE": [1.19, 1.19, 6.8, 8.8, 10.2], "log10_prefactor": 19.2}, {"step": "2 H* → H2*", "times": "8", "note": "Its top is the highest of several saddles.", "rev-vdW-DF2": [1.01, 1.18, 2.1, 4.3, 6.0], "r²SCAN+rVV10": [1.17, 1.29, 0.9, 3.4, 5.2], "optB88-vdW": [0.96, 1.14, 2.5, 4.7, 6.3], "RPBE": [0.86, 1.11, 2.8, 5.0, 6.5], "bonds_at_the_saddle": "H–H 0.76 Å", "log10_prefactor": 14.8}, {"step": "H2* → H2(g)", "times": "8", "rev-vdW-DF2": [0.06, 0.06, 11.4, 11.4, 11.3], "r²SCAN+rVV10": [0.05, 0.05, 11.5, 11.4, 11.4], "optB88-vdW": [0.07, 0.07, 11.3, 11.2, 11.2], "RPBE": [-0.01, 0.0, 12.2, 12.0, 11.8], "log10_prefactor": 11.9}]}]}, "competing_reactions": {"fastest_steps_of_each_reactant_and_ligand": {"MoBr4*": [{"step": "MoBr4* + Si* → MoBr3* + SiBr*", "note": "Its top isn't a converged saddle, but is held where a learned potential's was.", "rev-vdW-DF2": [-1.95, 0.0, 13.0, 13.1, 13.1], "r²SCAN+rVV10": [-2.05, 0.0, 13.0, 13.1, 13.1], "optB88-vdW": [-1.9, 0.0, 13.0, 13.1, 13.1], "RPBE": [-1.86, 0.0, 13.0, 13.1, 13.1], "log10_prefactor": 13.1}, {"step": "MoBr4* → MoBr3* + Br*, with no saddle by assumption", "values": "as above"}, {"step": "MoBr4* → MoBr3* + Br*", "note": "Its lowest proposed path had no saddle. Any further barrier is the height of a pose on that path over the lowest one.", "rev-vdW-DF2": [-2.21, 0.36, 9.0, 9.8, 10.3], "r²SCAN+rVV10": [-2.31, 0.28, 9.9, 10.5, 10.9], "optB88-vdW": [-2.1, 0.41, 8.5, 9.3, 9.9], "RPBE": [-1.96, 0.69, 5.6, 6.9, 7.9], "log10_prefactor": 12.9}, {"step": "MoBr4* → MoBr4(g)", "rev-vdW-DF2": [3.17, 3.17, -14.7, -9.0, -5.0], "r²SCAN+rVV10": [3.04, 3.04, -13.2, -7.8, -4.0], "optB88-vdW": [3.13, 3.13, -14.2, -8.6, -4.7], "RPBE": [1.44, 1.44, 3.8, 6.2, 7.9], "log10_prefactor": 18.9}], "SiH3N(CH3)2*": [{"step": "SiH3N(CH3)2* → SiH2N(CH3)2* + H*", "values": "as above"}, {"step": "SiH3N(CH3)2* → N(CH3)2* + SiH3*", "note": "In DFT further bonds parted beyond its top.", "rev-vdW-DF2": [-0.88, 0.52, 6.0, 7.0, 7.7], "r²SCAN+rVV10": [-0.83, 0.58, 5.3, 6.4, 7.2], "optB88-vdW": [-0.94, 0.49, 6.3, 7.2, 7.9], "RPBE": [-0.58, 0.64, 4.7, 5.9, 6.7], "bonds_at_the_saddle": "N–Si 2.43 Å", "log10_prefactor": 11.5}, {"step": "SiH3N(CH3)2* → SiH3N(CH3)2(g)", "rev-vdW-DF2": [1.5, 1.5, 1.9, 4.6, 6.5], "r²SCAN+rVV10": [1.64, 1.64, 0.4, 3.3, 5.4], "optB88-vdW": [1.41, 1.41, 2.9, 5.4, 7.1], "RPBE": [0.54, 0.54, 12.2, 13.0, 13.1], "log10_prefactor": 17.8}]}, "the_precursor_alone": {"about": "One dose and purge of the precursor on the clean face at 400 °C, in rev-vdW-DF2's simulation.", "gases_given_off_less_taken_up_per_nm2": {"MoBr4(g)": -3.5, "MoBr3(g)": 0.56, "SiBr2(g)": 0.36, "Br2(g)": 0.0088}, "left_on_each_nm2": {"MoBr3*": 3.0, "SiBr2*": 1.3, "Br*": 0.079}, "doubt": "For its gases to leave at 400 °C, the model's crowding has to weaken their binding: MoBr3's by at least 2.6 eV. On a real face they may stay, or react in another way.", "one_of_its_routes": "3/8 Mo5Si3(s) + MoBr4(g) → 5/8 Mo3Si(s) + MoBr3* + 1/2 SiBr2*", "steps": [{"step": "MoBr4(g) → MoBr4*", "values": "as above"}, {"step": "MoBr4* → MoBr3* + Br*, with no saddle by assumption", "values": "as above"}, {"step": "3/4 Mo5Si3(s) → 5/4 Mo3Si(s) + Si*", "times": "1/2", "reaction_energy_eV": {"rev-vdW-DF2": 0.93, "r²SCAN+rVV10": 1.01, "optB88-vdW": 0.9, "RPBE": 0.94}}, {"step": "Br* + Si* → SiBr*", "times": "1/2", "values": "as above"}, {"step": "SiBr* + Br* → SiBr2*", "times": "1/2", "values": "as above"}]}, "by_thermodynamics": {"about": "Each reactant's most favourable overall reaction by itself or with the film, whatever its rate, among the calculated solids and this network's gases, by rev-vdW-DF2's free energy at 300 °C.", "MoBr4": {"reaction": "Mo5Si3(s) + MoBr4(g) → 2 Mo3Si(s) + SiBr4(g)", "electronic energy, and free energy at 200, 300 and 400 °C with each gas at 1 bar, in eV": {"rev-vdW-DF2": [-1.4, -1.19, -1.15, -1.11], "r²SCAN+rVV10": [-1.17, -0.96, -0.91, -0.87], "optB88-vdW": [-1.31, -1.1, -1.06, -1.01], "RPBE": [-1.0, -0.79, -0.75, -0.7]}, "agreement": "The functionals agree on the sign at 300 °C, where they differ by up to 0.40 eV, or 41% of its mean size."}, "SiH3N(CH3)2": {"reaction": "0.6071 Mo5Si3(s) + SiH3N(CH3)2(g) → 1.036 MoSi2(s) + 1/4 Si3N4(s) + 2 MoC(s) + 9/2 H2(g)", "electronic energy, and free energy at 200, 300 and 400 °C with each gas at 1 bar, in eV": {"rev-vdW-DF2": [-1.51, -3.78, -4.09, -4.43], "r²SCAN+rVV10": [-1.34, -3.61, -3.93, -4.26], "optB88-vdW": [-1.42, -3.69, -4.01, -4.34], "RPBE": [-0.29, -2.55, -2.87, -3.2]}, "agreement": "The functionals agree on the sign at 300 °C, where they differ by up to 1.22 eV, or 33% of its mean size."}}, "decomposition_in_the_gas": {"method": "Single points in Gaussian bases in our DFT code, on PBE0-D3(BJ) structures, for the single steps that a search with the learned potential OrbMol-v2 found likeliest. Saddles have transition-state theory's rates, and bonds that break without one a ceiling, from rejoining at every collision. The rates are for 10 Pa of the vapour in 100 Pa of N2, and are forward ones alone, so less is lost where the products rejoin. Surfaces, chains and routes of several steps aren't counted, and can be far faster. Against 5 measured rates of silanes' and aluminium alkyls' eliminations at high pressure, the rates were off by a mean factor of 18.1 in ωB97M-V, 19.8 in PBE0-D3(BJ) and 86.0 in r²SCAN-D4. As free-energy barriers, in ωB97M-V, 8 differences between them of over 0.2 eV (0.68 on average) were 29% off, and 100% had the right sign. So ωB97M-V missed our pass mark (tenfold, with differences under 50% off and 85% right in sign). No transition metal's rate was checked, nor the slowing at low pressure. These rates aren't in the simulation.", "MoBr4": {"fastest_at_400_°C": "MoBr4 → MoBr3 + Br", "log10 of a ceiling on the calculated channels' forward rate per second at 200, 300 and 400 °C": {"ωB97M-V": [-12.1, -7.7, -4.7], "PBE0-D3(BJ)": [-14.4, -9.6, -6.3], "r²SCAN-D4": [-16.7, -11.4, -7.8], "ωB97M(2)": [-14.8, -9.8, -6.5], "CCSD(T)": [-13.7, -9.0, -5.8]}}, "SiH3N(CH3)2": {"fastest_at_400_°C": "SiH3N(CH3)2 → SiHN(CH3)2 + H2", "log10 of the calculated channels' forward rate per second at 200, 300 and 400 °C": {"ωB97M-V": [-14.8, -9.8, -6.3], "PBE0-D3(BJ)": [-13.4, -8.7, -5.3], "r²SCAN-D4": [-12.9, -8.3, -4.9], "ωB97M(2)": [-15.8, -10.6, -7.0], "CCSD(T)": [-15.0, -10.0, -6.5]}}}}, "simulated_growth": {"about": "Simulated every 25 °C. Growth is the metal's atoms a nm² in the last cycle, and counts from 0.15. It's unlimited, as in chemical vapour deposition, if it's over 30 or if a dose of the precursor by itself still deposits over a quarter as much after 200 to 1,900 s of it, on the shared steps, which lack any traps or routes that this cycle's add. That deposit may then still be changing, by tenfold or more. What one reactant deposits otherwise is named at about that share, and etching is a net loss of the metal. Such rates assume an endless supply of gas. Self-limited growth needn't be saturated, since the cycle may clear the residues that stop a reactant by itself. A window is where growth is self-limited, the metal's share of the deposit is within 9 at.% of the film's, the precursor doesn't go on depositing with its residues, and no foreign solid is named. One is named only if it's favoured at the end of every dose (in unlimited growth, of the precursor's), among the elements and the incomplete set of compounds, nearly all binary, that were calculated. The face also has to hold over one atom a nm² of each of its foreign elements, even if only in whole ligands, so a solid may be favoured within a window too. Of several, the one that gains most for each of its atoms is named, though another may be more stable. Where the cycles swing, and no solid passes that test in all of them, one that passes it in over half of them is named. All four functionals put every checked deposition from a halide, a carbonyl or RuO4 too far uphill, by about half of its enthalpy's mean size, so a lack of growth, or etching, may be false even where they agree.", "doubt": "Any metal from the precursor by itself grows at this compound face's rates, though it would soon cover the face, so such growth may be false. MoBr3 leaves as fast as its vapour pressure in the model allows at 350 to 450 °C in rev-vdW-DF2; 400 to 500 °C in r²SCAN+rVV10; 375 to 475 °C in optB88-vdW. That rate is an upper bound, and the pressure can be several powers of ten off, so any etching, onset or end of growth there is unsure.", "rev-vdW-DF2": {"outcomes": {"50 °C": "no growth of Mo5Si3, with solid MoBr2 favoured", "75 °C": "no growth of Mo5Si3", "100 to 200 °C": "no growth of Mo5Si3, with solid C favoured", "225 to 375 °C": "no growth of Mo5Si3", "400 to 475 °C": "self-limited growth, off the film's composition", "500 to 650 °C": "self-limited growth, off the film's composition, with solid C favoured; a dose converts or removes nearly all of the main solid within reach, so the amounts may depend on that assumed depth"}, "°C": [100, 150, 200, 250, 300, 350, 400], "Mo in a cycle": [0, 0, 0, 0, 0, 0.007, 0.24], "Si in a cycle": [0, 0.014, 0, 0, 0, 0.014, 0.49], "Mo from the precursor alone": [0, 0, 0, 0, 0, 0, 0], "where_the_layer_swings_from_cycle_to_cycle_so_that_the_last_ones'_mean_is_given": "350 °C", "at_375_°C_where_the_cycles_give_no_growth": {"left_on_each_nm2": {"Si*": 18, "MoBr3*": 2.4, "MoBr2*": 0.56}, "most_limiting_step": "SiBr* + Br* → SiBr2*, in the dose and purge of MoBr4. Its barrier on the bare face is 1.05 eV. Made ten times faster both ways, it raises the growth a few cycles later from 0.075 to 0.39, the most of 26 tried that pile up no residue. Over the last 20 of 200 more cycles the mean growth is 0.39 with that haste, and 0.075 without."}}, "r²SCAN+rVV10": {"outcomes": {"50 to 100 °C": "no growth of Mo5Si3, with solid MoBr2 favoured", "125 to 275 °C": "no growth of Mo5Si3, with solid C favoured", "300 to 425 °C": "no growth of Mo5Si3", "450 to 500 °C": "self-limited growth, off the film's composition", "525 °C": "self-limited growth, off the film's composition; a dose converts or removes nearly all of the main solid within reach, so the amounts may depend on that assumed depth", "550 to 650 °C": "self-limited growth, off the film's composition, with solid C favoured; a dose converts or removes nearly all of the main solid within reach, so the amounts may depend on that assumed depth"}, "°C": [100, 150, 200, 250, 300, 350, 400], "Mo in a cycle": [0, 0, 0, 0, 0, 0, 0.0065], "Si in a cycle": [0, 0.012, 0, 0, 0, 0, 0.013], "Mo from the precursor alone": [0, 0, 0, 0, 0, 0, 0], "at_400_°C_where_the_cycles_give_no_growth": {"left_on_each_nm2": {"Si*": 18, "MoBr3*": 2.7, "MoBr2*": 0.28}, "most_limiting_step": "SiBr* + Br* → SiBr2*, in the dose and purge of MoBr4. Its barrier on the bare face is 1.16 eV. Made ten times faster both ways, it raises the growth a few cycles later from 0.0065 to 0.081, the most of 23 tried that pile up no residue. Over the last 20 of 200 more cycles the mean growth is 0.081 with that haste, and 0.0065 without."}}, "optB88-vdW": {"outcomes": {"50 to 75 °C": "no growth of Mo5Si3, with solid MoBr2 favoured", "100 to 175 °C": "no growth of Mo5Si3, with solid C favoured", "200 °C": "no growth of Mo5Si3, with solid SiC favoured", "225 to 275 °C": "no growth of Mo5Si3, with solid C favoured", "300 to 350 °C": "no growth of Mo5Si3", "375 to 450 °C": "self-limited growth, off the film's composition", "475 °C": "self-limited growth, off the film's composition; a dose converts or removes nearly all of the main solid within reach, so the amounts may depend on that assumed depth", "500 to 650 °C": "self-limited growth, off the film's composition, with solid C favoured; a dose converts or removes nearly all of the main solid within reach, so the amounts may depend on that assumed depth"}, "°C": [100, 150, 200, 250, 300, 350, 400], "Mo in a cycle": [0, 0, 0, 0, 0, 0.029, 2.7], "Si in a cycle": [0, 0.0071, 0, 0, 0, 0.058, 5.5], "Mo from the precursor alone": [0, 0, 0, 0, 0, 0, 0], "still_changing_in_the_last_cycle": "200 °C", "at_350_°C_where_the_cycles_give_no_growth": {"left_on_each_nm2": {"Si*": 17, "MoBr3*": 2.7, "MoBr2*": 0.23}, "most_limiting_step": "SiBr* + Br* → SiBr2*, in the dose and purge of SiH3N(CH3)2. Its barrier on the bare face is 1.04 eV. Made ten times faster both ways, it raises the growth a few cycles later from 0.029 to 0.11, the most of 25 tried that pile up no residue. Over the last 20 of 200 more cycles the mean growth is 0.54 with that haste, and 0.029 without."}}, "RPBE": {"outcomes": {"50 to 175 °C": "no growth of Mo5Si3", "200 to 225 °C": "no growth of Mo5Si3, with solid C favoured", "250 °C": "no growth of Mo5Si3, with solid SiC favoured", "275 °C": "self-limited growth, off the film's composition, with solid SiC favoured", "300 to 375 °C": "self-limited growth, off the film's composition", "400 to 550 °C": "self-limited growth, off the film's composition; a dose converts or removes nearly all of the main solid within reach, so the amounts may depend on that assumed depth", "575 to 650 °C": "etching; a dose converts or removes nearly all of the main solid within reach, so the amounts may depend on that assumed depth"}, "°C": [100, 150, 200, 250, 300, 350, 400], "Mo in a cycle": [0, 0, 0, 0, 3.1, 4.9, 5.1], "Si in a cycle": [0, 0, 0, 0.006, 6.2, 9.8, 10], "Mo from the precursor alone": [0, 0, 0, 0, 0, 0.0055, 0], "at_250_°C_where_the_cycles_give_no_growth": {"left_on_each_nm2": {"SiN(CH3)2*": 3.8, "MoBr3*": 2.8, "Si*": 0.24, "MoBr2*": 0.21}, "most_limiting_step": "SiN(CH3)2* → N(CH3)2* + Si*, in the dose and purge of SiH3N(CH3)2. Its barrier on the bare face is 1.50 eV. Made ten times faster both ways, it raises the growth a few cycles later from 0.003 to 0.035, the most of 22 tried that pile up no residue. Over the last 20 of 200 more cycles the mean growth is 0.096 with that haste, and 0.003 without."}}, "rev-vdW-DF2, if every adsorbate crowds every other": {"50 to 125 °C": "no growth of Mo5Si3, with solid MoBr2 favoured", "150 to 375 °C": "no growth of Mo5Si3", "400 to 600 °C": "self-limited growth, off the film's composition", "625 °C": "self-limited growth, off the film's composition; a dose converts or removes nearly all of the main solid within reach, so the amounts may depend on that assumed depth", "650 °C": "unlimited growth, off the film's composition; a dose converts or removes nearly all of the main solid within reach, so the amounts may depend on that assumed depth"}, "rev-vdW-DF2, if a metal atom can join or leave the film with one halogen, as at a kink": {"50 °C": "no growth of Mo5Si3, with solid MoBr2 favoured", "75 °C": "no growth of Mo5Si3", "100 to 275 °C": "no growth of Mo5Si3, with solid C favoured", "300 °C": "self-limited growth, off the film's composition, with solid C favoured", "325 to 375 °C": "self-limited growth, off the film's composition, with solid SiC favoured", "400 to 425 °C": "self-limited growth, off the film's composition, with solid C favoured", "450 to 475 °C": "self-limited growth, off the film's composition, with solid C favoured; a dose converts or removes nearly all of the main solid within reach, so the amounts may depend on that assumed depth", "500 to 625 °C": "unlimited growth, off the film's composition, with solid C favoured; a dose converts or removes nearly all of the main solid within reach, so the amounts may depend on that assumed depth", "650 °C": "unlimited growth, off the film's composition, with solid C favoured"}}, "one_simulated_cycle": {"about": "Cycle 10 of rev-vdW-DF2's simulation at 400 °C, on each nm². Only the largest amounts are given.", "doses": [{"dose": "MoBr4", "gases_given_off_less_taken_up": {"MoBr4(g)": -2.3, "MoBr3(g)": 2.1, "SiBr2(g)": 1.1}, "left_after_its_purge": {"Si*": 16, "MoBr3*": 2.5, "MoBr2*": 0.49}, "change_in_solids": {"MoSi2(s)": 0.16}}, {"dose": "SiH3N(CH3)2", "gases_given_off_less_taken_up": {"H2(g)": 4.2, "SiH3N(CH3)2(g)": -2.0, "CH3NCH2(g)": 1.9, "SiBr2(g)": 0.38, "HCN(g)": 0.11, "C2H2(g)": 0.058}, "left_after_its_purge": {"Si*": 18, "MoBr3*": 1.8, "MoBr2*": 1.1, "Br*": 0.11}, "change_in_solids": {"MoSi2(s)": 0.085}}]}, "simulated_window_up_to_400_°C": {"rev-vdW-DF2": "none", "r²SCAN+rVV10": "none", "optB88-vdW": "none", "RPBE": "none", "agreement": "No functional has one.", "rev-vdW-DF2, if every adsorbate crowds every other": "none", "rev-vdW-DF2, if a metal atom can join or leave the film with one halogen, as at a kink": "none", "self-limited growth, without the window's other conditions": {"rev-vdW-DF2": "400 °C", "r²SCAN+rVV10": "none", "optB88-vdW": "375 to 400 °C", "RPBE": "275 to 400 °C"}}}